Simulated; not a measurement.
{"formula": "MgTi2O4", "space_group": "I4_1/a", "property": "a calculation that gave no result", "of": {"calculation": "magnetocrystalline anisotropy", "settings": {"functional": "r2SCAN", "self-consistent": false}}, "method": {"name": "magnetocrystalline anisotropy, for the crystal as relaxed in r²SCAN+U (U = 1.4 eV on Ti)", "program": "dft"}, "notes": ["The remaining notes are on the crystal's structure and ground state.", "r²SCAN+U can choose the wrong magnetic order, or give one to a crystal that really has none.", "A U can give moments to a compound with one d electron that really has none, as it does the metal SrVO₃, and VO₂, whose ions really pair.", "With a U, an order of the d orbitals can distort a crystal far more than it really does."], "structure": {"origin_choice": 2, "cell": {"a": 6.038, "c": 8.625}, "sites": [["Mg", "4a", 0, 0.25, 0.125], ["Ti", "8d", 0, 0, 0.5], ["O", "16f", 0.0116, 0.0211, 0.7442]], "relaxed_in": "r²SCAN+U (U = 1.4 eV on Ti)", "starting_structure": "a calculated one from the Materials Project"}, "ground_state": {"method": "r²SCAN+U", "program": "dft", "energy_above_hull_meV_per_atom": 0, "magnetic_order": "antiferromagnetic"}, "notes_on_the_results": {"notes": ["The anisotropy is not settled, since r²SCAN loses the gap that the crystal has in its ground state. The finest k-mesh has 108 points, with a smearing of 0.1 eV.", "The remaining notes are on the crystal's structure and ground state.", "The crystal's relaxation began in space group Fd-3m with 14 atoms in the primitive cell, and didn't keep that symmetry."]}, "run_times": {"this_calculation": ["r²SCAN single point with force-theorem magnetic anisotropy, stopped by an error (28 atoms, 64 k-points, spin-polarised): 55 s on 16 vCPUs (AMD EPYC).", "r²SCAN single point, 2 runs (28 atoms, spin-polarised): 24 s (64 k-points) and 37 s (108 k-points) on 16 vCPUs (AMD EPYC).", "pymatgen, Ewald sums of magnetic dipoles: 1 s on 4 vCPUs (AMD EPYC).", "Together these used 31 vCPU-minutes."]}}